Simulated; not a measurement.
{"formula": "Rb2CuVS4", "space_group": "Fddd", "property": "relaxed structure and ground state", "method": {"name": "PBE+U (U = 2.4 eV on V)", "program": "dft", "in_general": "The crystal is relaxed with density functional theory in a plane-wave PAW code, using PBE+U, with spin. That is PBE, a GGA functional, with Dudarev's U of 2.4 eV on V, 2.8 eV on Cr, 3.9 eV on Mn, 3.5 eV on Fe, 3.32 eV on Co, 6.2 eV on Ni, 4.38 eV on Mo and 6.2 eV on W. DFT starts from a learned potential's guess (PET-MAD or PET-OMat) where that lies near the starting structure, and from the starting structure too where the guess goes far. A few collinear magnetic orders are tried wherever a moment survives, and the relaxation keeps the starting symmetry unless such an order, or an order of the orbitals, lowers it. All this is at 0 K, for perfectly ordered crystals, without zero-point energy, spin–orbit coupling or long-range dispersion forces. Each U acts on the metal's d orbitals, made orthogonal to its neighbours' orbitals. The values are those that Wang et al. use (2021, Sci. Rep. 11, 15496), but we refitted V's, Cr's and Fe's to measured enthalpies, since theirs act on other orbitals and are too strong on these. With a U the d electrons can settle in several states, so the DFT code searches for the lowest within the cell. Where its orbitals have less symmetry than the crystal, the atoms are free to follow."}, "structure": {"origin_choice": 2, "cell": {"a": 5.473, "b": 13.673, "c": 23.991}, "sites": [["Rb", "16g", 0.125, 0.125, 0.4473], ["Cu", "8a", 0.125, 0.125, 0.125], ["V", "8b", 0.125, 0.125, 0.625], ["S", "32h", 0.1061, 0.2824, 0.9271]], "relaxed_in": "PBE+U (U = 2.4 eV on V)", "starting_structure": "a measured one from the Crystallography Open Database", "before_relaxation": {"space_group": "Fddd", "origin_choice": 2, "cell": {"a": 5.448, "b": 13.31, "c": 23.431}, "sites": [["Rb", "16g", 0.125, 0.125, 0.4469], ["Cu", "8a", 0.125, 0.125, 0.125], ["V", "8b", 0.125, 0.125, 0.625], ["S", "32h", 0.105, 0.2802, 0.9284]]}}, "values": {"volume_Å3_per_atom": 28.05, "density_g_per_cm3": 3.06, "band_gap_eV": 1.4, "least_direct_gap_eV": 1.61, "magnetic_order": "none"}, "measured": ["Measured at 293 K: a = 5.448 Å, b = 13.310 Å and c = 23.431 Å (Rumpf et al., European Journal of Solid State and Inorganic Chemistry 34, 1187, 1997; COD 4030899). The relaxed volume is 5.7% larger. In the measured cell, the relaxed fractional coordinates put every atom within 0.05 Å of its measured place."], "notes_on_the_results": {"notes": ["Relaxed Rb₂CuVS₄: space group Fddd, 16 atoms in the primitive cell, 28.05 Å³ per atom, 3.06 g/cm³", "Neighbours: Rb has 8 S at 3.43 to 3.68 Å. Cu has 4 S at 2.31 Å and 2 V at 2.74 Å [CuS₄ tetrahedron, angles 101 to 114°]. V has 4 S at 2.18 Å and 2 Cu at 2.74 Å [VS₄ tetrahedron]. S has 1 V at 2.18 Å, 1 Cu at 2.31 Å (V–S–Cu 75°) and 4 Rb at 3.43 to 3.68 Å.", "Formation energy: not given, since in PBE+U it is measured from an energy of V fitted to oxides and halides, which may not hold here. In our tests in r²SCAN+U such fitted energies put FeS₂, MoS₂, VN, WC and NiAl 0.3 to 0.6 eV per atom above their measured enthalpies.", "Energy above competing phases: not given, for the same reason.", "Magnetism: no moments survive from a start with parallel spins.", "Occupations of the d shells' natural orbitals, out of 1 for each spin, with U = 2.4 eV on V: V, 0.44, 0.43, 0.42, 0.32, 0.28 in both spins.", "Band gap (PBE+U): 1.40 eV, indirect, from a point near k = (0.49, 0, 0) to Γ. The least direct gap is 1.61 eV, at a point near k = (0.47, 0, 0). Here k is in the reciprocal axes of the conventional cell."], "on_the_method": {"caveats": ["Formation energy: not given, since in PBE+U it is measured from an energy of V fitted to oxides and halides, which may not hold here. In our tests in r²SCAN+U such fitted energies put FeS₂, MoS₂, VN, WC and NiAl 0.3 to 0.6 eV per atom above their measured enthalpies."]}}, "run_times": {"this_calculation": ["PBE+U single point, 2 runs (16 atoms): 10 s (20 k-points, spin-polarised) and 13 s (80 k-points) on 4 vCPUs (AMD EPYC).", "PBE+U relaxation (16 atoms, 20 k-points, 5 steps): 13 s on 4 vCPUs (AMD EPYC).", "PBE+U single point with band energies (16 atoms, 80 k-points, bands at 64 k-points): 12 s on 16 vCPUs (AMD EPYC).", "PBE+U single point with band energies, 2 runs (16 atoms, 80 k-points): 21 s (bands at 21 k-points) and 23 s (bands at 22 k-points) on 4 vCPUs (AMD EPYC).", "Together these used 8.5 vCPU-minutes."]}}